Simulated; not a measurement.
{"formula": "CsAgGa2Cl8", "space_group": "P-3", "property": "spin–orbit splittings at the band edges", "method": {"name": "r²SCAN with spin–orbit coupling", "program": "dft", "known_error": "In our tests on 11 semiconductors with no atom heavier than tellurium, r²SCAN's split-off energies were typically 5% under the measured ones (in Carrier and Wei, arXiv:cond-mat/0403409), while its gaps are usually too narrow, and its spin splittings have had only one test against measurement (Sakano et al., arXiv:1205.3005)."}, "notes": ["The bands, and so the gap, were made self-consistent with spin–orbit coupling, with no atom moved.", "The crystal has an inversion, which with time reversal keeps every level twofold, so no band's spins are split.", "The remaining notes are on the crystal's structure and ground state.", "r²SCAN+rVV10 puts Cu's and Ag's filled d levels too high, so such a compound's gap is typically 1 to 2 eV too narrow, and can close."], "values": {"r²SCAN_gap_without_the_coupling_eV": 3.61, "r²SCAN_gap_with_the_coupling_eV": 3.58, "valence_top_at": "M", "conduction_bottom_at": "Γ", "valence_spin_splitting_meV": 0, "valence_spin_splitting_coefficient_α_eV_Å": 0, "conduction_spin_splitting_meV": 0, "conduction_spin_splitting_coefficient_α_eV_Å": 0}, "structure": {"cell": {"a": 6.381, "c": 9.211}, "sites": [["Cs", "1a", 0, 0, 0], ["Ag", "1b", 0, 0, 0.5], ["Ga", "2d", "1/3", "2/3", 0.2518], ["Cl", "2d", "1/3", "2/3", 0.0146], ["Cl", "6g", 0.0019, 0.3449, 0.3238]], "relaxed_in": "r²SCAN+rVV10", "starting_structure": "a calculated one from the Alexandria database"}, "ground_state": {"method": "r²SCAN+rVV10", "program": "dft", "energy_above_hull_meV_per_atom": 0, "magnetic_order": "none"}, "notes_on_the_results": {"notes": ["Without the coupling, neither edge is a threefold level that lies clear of the other bands, so no split-off energy is given."]}, "run_times": {"this_property": ["r²SCAN single point, 2 runs (12 atoms): 11 s (24 k-points) and 16 s (150 k-points) on 4 vCPUs (Intel Xeon).", "r²SCAN single point with band energies, 2 runs (12 atoms, 24 k-points): 12 s (bands at 10 k-points) and 16 s (bands at 39 k-points) on 4 vCPUs (Intel Xeon).", "r²SCAN+SOC single point with band energies (12 atoms, 24 k-points, with a search for the band edges over many further k-points): 7 s on 16 vCPUs (AMD EPYC).", "Together these used 5.5 vCPU-minutes."]}}